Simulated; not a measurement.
{"title": "The residual resistivity of RuAl (CsCl type) with Si on sites of Al, 6.1 for each 100 of all its sites, which is 12% of its Al sites", "composition, at.%": {"Ru": 50.0, "Al": 43.9, "Si": 6.1}, "the perfect crystal": "RuAl (CsCl type), Pm-3m (221)", "series": ["The residual resistivity of RuAl (CsCl type) with Si on sites of Al", "The residual resistivity of RuAl (CsCl type) with defects, about 6 for each 100 of all the crystal's sites", "The residual resistivity of aluminides with Si on sites of Al, about 6 for each 100 of all the crystal's sites"], "method": "The Kubo–Greenwood formula, summed by our own script on the levels and velocities of plane-wave PAW DFT in VASP 6.6.1, in r²SCAN, PBEsol and LDA, all on structures that PBEsol relaxed at 400 eV on 2×2×2 k-points. Each method has one self-consistent run on each cell, on 8 other inequivalent k-points, at 400 eV, with a Gaussian smearing of 0.1 eV and the PBE PAW datasets Al, Si and Ru. The runs have no spin, and no moments were tried. A periodic cell conducts perfectly by itself, so each one's conductivity, as a mean over directions, was summed with an added scattering rate η of 0.1 to 0.5 eV (a Lorentzian's half width), and fitted to 1/(ρ + aη) + cη. The result is the cells' mean ρ, and the extrapolation is our own. The atoms are at rest, so it leaves out phonons, as well as grain boundaries, surfaces, spin–orbit coupling and localisation beyond the cell.", "structures found by": "Three supercells of different shapes each had 106 Ru and 106 Al sites. In each, 13 random Al atoms were replaced by Si. Each cell was shaken and relaxed on the learned potential PET-MAD, and PBEsol then relaxed its atoms and its cell. The disorder is frozen in, and wasn't annealed. We didn't calculate whether the crystal would hold so much, or would hold it in this form, so a real film may instead have other defects, clusters or a second phase.", "our tests": "We compared about 680 of our results with about 3 defects for each 100 sites, in PBEsol, with the dilute limit by another method and program, which they needn't match exactly. In hosts with ample carriers, about 530 defects with no spin gave a median of 0.99 times that limit, with four fifths between 0.78 and 1.22 times, and all between 0.3 and 2.5. Another 70 weak scatterers, whose limit is under 5 µΩ·cm, gave 0.8 to 2.3 times, and 34 that were run with spin 0.2 to 1.9. In semimetals and other hosts with few carriers, 46 gave 0.1 to 3.3 times. That leaves out the cases that we call unresolved and ten whose guests lay in another place, and no larger amount was compared. The functionals share these errors, so their spread is no bound on them.", "lab check": "This method narrowly passed its lab check on crystals. r²SCAN (or PBEsol, for three with moments) was off by a factor of 1.32 on average, where our limit for passing is 1.35, against the measured residual resistivities of 21 crystals with 2 to 26% of vacancies or solutes. It gave 0.6 to 1.3 times the measured value, but 3.5 times for one nitride whose perfect crystal is unstable. It put in the right order all ten pairs that differ only in amount, and whose measured values differ by over 20%. None had interstitials or exchanged atoms, and none was of NiAl, TiN, Ru, Mo, Rh or Ir.", "results": {"r²SCAN": {"the residual resistivity, in µΩ·cm": 2.9, "the same from each cell alone, µΩ·cm": [2.9, 2.9, 3.0], "the same from η of 0.2 to 0.6 eV, µΩ·cm": 3.3, "the same for the perfect crystal, which should give zero, µΩ·cm": 0.2, "states at the Fermi level, per eV and atom": 0.69, "the perfect crystal's states there": 0.78}, "PBEsol": {"the residual resistivity, in µΩ·cm": 2.8, "the same from each cell alone, µΩ·cm": [2.7, 2.7, 3.0], "the same from η of 0.2 to 0.6 eV, µΩ·cm": 3.3, "the same for the perfect crystal, which should give zero, µΩ·cm": 0.2, "states at the Fermi level, per eV and atom": 0.73, "the perfect crystal's states there": 0.81}, "LDA": {"the residual resistivity, in µΩ·cm": 2.8, "the same from each cell alone, µΩ·cm": [2.7, 2.7, 3.0], "the same from η of 0.2 to 0.6 eV, µΩ·cm": 3.3, "the same for the perfect crystal, which should give zero, µΩ·cm": 0.2, "states at the Fermi level, per eV and atom": 0.73, "the perfect crystal's states there": 0.81}}, "the methods' range, as % of their mean": 4, "the resistivity over the number of defects for each 100 of all the sites, µΩ·cm": {"r²SCAN": 0.47, "PBEsol": 0.46, "LDA": 0.46}, "the relaxed cells, in PBEsol": {"density, g/cm³": 8.14, "the perfect crystal's density, g/cm³": 8.06, "swelling over the perfect crystal with as many sites, % by volume (unsure by 0.5 points or more)": -0.9, "the largest principal strain of any cell against the perfect crystal, at equal volumes, % (unsure by up to 2 points)": 0.1, "rms move of the atoms from their sites, Å": 0.04, "shortest and typical distance from an atom of the first element to the nearest of the second, Å": {"Si–Si": [3.0, 3.79], "Si–Al": [2.94, 2.96], "Si–Ru": [2.47, 2.5], "Al–Al": [2.89, 2.94], "Al–Ru": [2.52, 2.56], "Ru–Ru": [2.72, 2.91]}}, "the first cell": {"vectors, Å": [[-0.004, -11.863, 5.938], [2.965, -5.932, -11.879], [14.84, 2.972, 2.971]], "atoms, Å": [["Al", 4.47, -10.36, -7.43], ["Al", 4.48, -16.27, -4.46], ["Al", 4.41, -13.36, -4.43], ["Al", 4.46, -13.35, -1.48], ["Al", 4.45, -10.39, -4.46], ["Al", 4.46, -10.39, -1.48], ["Al", 4.49, -10.4, 1.5], ["Al", 4.45, -10.37, 4.45], ["Al", 4.45, -7.41, -7.4], ["Al", 4.46, -7.41, -4.45], ["Al", 4.45, -7.41, -1.51], ["Al", 4.45, -7.41, 4.44], ["Al", 4.46, -4.44, -7.43], ["Al", 4.42, -4.44, -4.45], ["Al", 4.46, -4.44, -1.52], ["Al", 7.41, -10.39, -7.4], ["Al", 4.41, -13.34, 1.48], ["Al", 4.45, -1.48, -1.49], ["Al", 4.48, -1.45, 1.49], ["Al", 7.4, -16.34, -4.47], ["Al", 7.42, -13.34, -1.49], ["Al", 7.42, -10.36, -4.46], ["Al", 7.38, -10.38, -1.48], ["Al", 7.42, -10.35, 1.49], ["Al", 7.38, -10.41, 4.45], ["Al", 7.41, -7.41, -7.43], ["Al", 7.42, -7.45, -4.45], ["Al", 7.41, -7.4, -1.48], ["Al", 7.45, -7.42, 1.45], ["Al", 10.41, -13.34, -4.42], ["Al", 7.41, -4.44, -7.47], ["Al", 7.41, -4.44, -1.45], ["Al", 7.45, -4.45, 1.48], ["Al", 10.36, -10.36, -7.43], ["Al", 7.38, -1.49, -1.45], ["Al", 7.42, -1.48, 1.47], ["Al", 10.37, -7.41, -7.43], ["Al", 7.42, -10.38, 7.4], ["Al", 10.36, -13.38, -1.48], ["Al", 10.38, -10.38, -4.49], ["Al", 10.36, -10.38, 1.5], ["Al", 10.38, -7.41, -4.45], ["Al", 10.38, -7.37, -1.49], ["Al", 10.38, -7.42, 1.49], ["Al", 10.41, -7.38, 4.46], ["Al", 13.34, -13.34, -4.45], ["Al", 10.37, -4.43, -7.42], ["Al", 10.41, -4.43, -4.45], ["Al", 10.37, -4.47, -1.5], ["Al", 10.38, -4.45, 1.49], ["Al", 10.38, -4.45, 4.45], ["Al", 10.41, -1.47, -4.49], ["Al", 10.38, -1.47, 1.51], ["Al", 13.35, -7.41, -7.43], ["Al", 10.39, 1.5, 1.51], ["Al", 13.31, -13.34, -1.49], ["Al", 13.34, -10.39, -4.45], ["Al", 13.39, -10.38, -1.48], ["Al", 13.34, -10.38, 1.49], ["Al", 13.38, -10.37, 4.46], ["Al", 13.34, -7.42, -4.45], ["Al", 13.35, -7.42, -1.48], ["Al", 13.34, -7.42, 1.49], ["Al", 13.32, -7.41, 4.46], ["Al", 13.37, -7.42, 7.38], ["Al", 13.36, -4.44, -7.43], ["Al", 13.35, -4.43, -4.46], ["Al", 13.35, -4.44, -1.48], ["Al", 13.36, -4.45, 1.49], ["Al", 13.37, -4.45, 4.46], ["Al", 16.3, -10.39, -4.45], ["Al", 13.34, -1.46, -4.45], ["Al", 13.38, -1.47, -1.48], ["Al", 13.35, -1.46, 1.48], ["Al", 13.37, -1.48, 4.46], ["Al", 13.36, 1.5, 1.48], ["Al", 16.29, -4.47, -7.42], ["Al", 16.33, -10.34, -1.49], ["Al", 16.32, -10.37, 1.49], ["Al", 1.48, -13.38, 1.48], ["Al", 16.34, -7.41, -4.46], ["Al", 16.33, -7.42, -1.49], ["Al", 1.49, -10.37, -1.51], ["Al", 1.49, -10.41, 4.5], ["Al", 16.33, -4.44, -4.46], ["Al", 16.32, -4.44, -1.48], ["Al", 1.5, -7.42, -1.46], ["Al", 1.46, -7.38, 1.45], ["Al", 16.33, -1.49, -4.43], ["Al", 1.48, -4.44, -4.46], ["Al", 1.5, -4.45, -1.47], ["Al", 1.46, -4.49, 1.49], ["Al", 1.48, -1.47, -1.51], ["Si", 4.45, -7.46, 1.5], ["Si", 4.44, -4.41, 1.5], ["Si", 7.42, -13.34, -4.46], ["Si", 7.4, -7.41, 4.46], ["Si", 7.42, -4.49, -4.45], ["Si", 7.43, -13.28, 1.49], ["Si", 10.37, -10.39, -1.49], ["Si", 10.37, -10.33, 4.45], ["Si", 10.37, -1.53, -1.5], ["Si", 16.33, -13.34, -1.49], ["Si", 1.49, -10.37, 1.49], ["Si", 4.46, -13.35, -7.43], ["Si", 4.45, -7.42, -10.4], ["Ru", 3.01, -11.9, -8.87], ["Ru", 2.96, -5.93, -11.82], ["Ru", 2.96, -14.83, -5.95], ["Ru", 2.93, -14.87, -3.0], ["Ru", 3.01, -11.9, -5.98], ["Ru", 2.97, -11.86, -2.96], ["Ru", 2.94, -11.82, 0.03], ["Ru", 2.94, -11.82, 2.95], ["Ru", 3.01, -8.86, -8.94], ["Ru", 2.97, -8.9, -5.94], ["Ru", 2.97, -8.9, -2.97], ["Ru", 2.97, -8.9, 0.07], ["Ru", 2.94, -8.87, 2.95], ["Ru", 2.97, -5.93, -8.97], ["Ru", 2.97, -5.93, -5.95], ["Ru", 2.97, -5.93, -2.96], ["Ru", 3.04, -5.93, 0.06], ["Ru", 3.01, -5.95, 2.94], ["Ru", 2.98, -2.96, -5.95], ["Ru", 2.97, -2.96, -2.96], ["Ru", 2.97, -2.97, 0.05], ["Ru", 2.94, -0.04, 0.02], ["Ru", 5.93, -14.77, -5.95], ["Ru", 5.96, -14.8, -3.0], ["Ru", 5.93, -11.92, -5.95], ["Ru", 5.97, -11.89, -3.01], ["Ru", 5.96, -11.89, 0.03], ["Ru", 5.96, -11.89, 2.94], ["Ru", 5.93, -8.9, -8.96], ["Ru", 5.93, -8.9, -5.95], ["Ru", 5.93, -8.9, -2.96], ["Ru", 5.9, -8.86, 0.03], ["Ru", 5.94, -8.84, 2.98], ["Ru", 5.93, -8.84, 5.94], ["Ru", 5.89, -5.97, -8.93], ["Ru", 5.96, -5.9, -5.92], ["Ru", 5.96, -5.9, -2.99], ["Ru", 5.87, -5.93, 0.07], ["Ru", 5.9, -5.95, 2.93], ["Ru", 5.99, -2.96, -5.88], ["Ru", 6.01, -2.96, -3.04], ["Ru", 5.9, -3.0, 0.02], ["Ru", 5.9, -3.0, 2.94], ["Ru", 5.93, 0.01, -0.01], ["Ru", 8.86, -14.8, -3.01], ["Ru", 8.89, -11.92, -5.94], ["Ru", 8.9, -11.86, -2.97], ["Ru", 8.89, -11.86, 0.0], ["Ru", 8.93, -11.9, 3.0], ["Ru", 8.9, -8.89, -5.95], ["Ru", 8.93, -8.93, -2.93], ["Ru", 8.93, -8.93, -0.03], ["Ru", 8.89, -8.9, 3.03], ["Ru", 8.89, -8.9, 5.88], ["Ru", 8.91, -5.92, -8.91], ["Ru", 8.87, -5.89, -5.91], ["Ru", 8.87, -5.89, -3.0], ["Ru", 8.9, -5.93, 0.0], ["Ru", 8.85, -5.97, 3.0], ["Ru", 8.83, -2.96, -5.87], ["Ru", 8.86, -2.93, -3.0], ["Ru", 8.93, -2.93, -0.03], ["Ru", 8.89, -2.97, 2.97], ["Ru", 8.97, 0.01, -0.07], ["Ru", 11.86, -14.83, -2.97], ["Ru", 11.83, -11.9, -5.97], ["Ru", 11.83, -11.83, -2.94], ["Ru", 11.83, -11.82, -0.03], ["Ru", 11.8, -11.86, 3.04], ["Ru", 11.87, -8.9, -5.94], ["Ru", 11.83, -8.93, -2.94], ["Ru", 11.84, -8.93, -0.02], ["Ru", 11.84, -8.93, 2.99], ["Ru", 11.84, -8.93, 5.92], ["Ru", 11.86, -5.92, -8.91], ["Ru", 11.86, -5.93, -5.94], ["Ru", 11.87, -5.93, -2.97], ["Ru", 11.87, -5.93, 0.01], ["Ru", 11.87, -5.93, 2.96], ["Ru", 11.87, -5.93, 5.95], ["Ru", 11.87, -2.96, -5.94], ["Ru", 11.83, -2.92, -2.94], ["Ru", 11.84, -2.93, -0.03], ["Ru", 11.88, -2.97, 2.97], ["Ru", 11.81, 0.01, -0.06], ["Ru", 11.88, 0.01, 2.96], ["Ru", 14.87, -14.78, -2.95], ["Ru", 14.87, -11.9, -2.94], ["Ru", 14.86, -11.89, -0.03], ["Ru", 14.83, -11.85, 2.96], ["Ru", 14.84, -8.9, -5.94], ["Ru", 14.83, -8.89, -2.98], ["Ru", 14.83, -8.9, 0.01], ["Ru", 14.86, -8.86, 3.0], ["Ru", 14.87, -8.85, 5.91], ["Ru", 14.84, -5.93, -5.93], ["Ru", 14.84, -5.93, -2.97], ["Ru", 14.84, -5.92, 0.0], ["Ru", 14.87, -5.96, 3.01], ["Ru", 14.91, -5.93, 5.95], ["Ru", 14.87, -2.92, -5.97], ["Ru", 14.83, -2.96, -2.98], ["Ru", 14.84, -2.96, 0.01], ["Ru", 14.84, -2.96, 2.96], ["Ru", 14.84, 0.01, 0.02], ["Ru", 14.88, 0.05, 2.99]]}, "run_times": ["relaxations with the learned potential PET-MAD, and not DFT, 4 runs (212 atoms): 21 to 30 s each on 4 vCPUs (AMD EPYC).", "PBEsol relaxation, in VASP, 4 runs (212 atoms): 563 to 1,325 s each on 32 vCPUs (AMD EPYC).", "r²SCAN single point with optical matrix elements, in VASP, 6 runs (212 atoms): 1,900 to 4,344 s each on 32 vCPUs (AMD EPYC, Intel Xeon).", "PBEsol single point with optical matrix elements, in VASP, 6 runs (212 atoms): 965 to 2,725 s each on 32 vCPUs (AMD EPYC, Intel Xeon).", "LDA single point with optical matrix elements, in VASP, 6 runs (212 atoms): 1,240 to 1,999 s each on 32 vCPUs (AMD EPYC)."]}